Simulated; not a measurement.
{"step": "SiHOC(CF3)(CHC(CF3)(O))* → SiOC(CF3)(CHC(CF3)(O))* + H*", "face": "Cu(111)", "about": "Part of a network of reactions for the thermal atomic layer deposition of Cu on itself. The slab was cut from the crystal at rev-vdW-DF2's lattice (a = 3.608 Å), and is 6.2 Å thick, with its lowest 50% of atoms held. In rev-vdW-DF2's tests of this slab with Cl, CO and an adatom, a finer k-mesh than the energies' moved an energy of adsorption by up to 0.02 eV (1.4%), a wider cell (where the site was the same) by 0.03 eV (2.2%), and more held layers by 0.04 eV (3.0%), where the percentages are of those energies' mean size.", "method": "Plane-wave PAW DFT in our DFT code. rev-vdW-DF2 made the structures and vibrations, from starts that learned potentials proposed, and r²SCAN+rVV10, optB88-vdW and RPBE are single points on those structures. optB88-vdW is close kin to rev-vdW-DF2, so their agreement shows little, and RPBE has no dispersion, so it binds large fragments too weakly. A star marks what is adsorbed. Each fragment is alone in its cell on a clean face, where a film that grows is crowded and rough. Energies are electronic, with no zero-point energy unless they say so. The slab is Cu100, with its lowest 50 atoms held, in a cell of 1.41 nm² by 25 Å, with a dipole correction. Its k-mesh is 2×2 shifted for structures and 3×3 shifted for energies, which are extrapolated from a Gaussian smearing of 0.2 eV. Each energy had a search for lower electronic states. rev-vdW-DF2's also tested for a magnet, and the other methods have spin only where it found one. Wavenumbers are with the slab held still, so by the reduced mass the stretch of a bond to one of its atoms is too low, by up to about half where that atom is much the lighter. Reactants and products are each at their lowest found, and apart, from runs that aren't among those timed here. Atoms count as bonded within 1.22 times the sum of their covalent radii plus 0.1 Å, and hollows of different stacking aren't told apart.", "search": "The learned potential PET-MAD began 18 scans and 40 guesses with the bonds half made, and refined the lowest, which it also tried at 24 other places. Another learned potential climbed from 32 copies of the lowest tops. DFT tried 4 of the lowest paths, and a lower one may exist. Moves between sites and conformers are taken to be faster than the step. One calculator jumped between all these structures, which is the likely cause of any warning on its trajectory's energy.", "known_errors": ["Against 15 barriers of small molecules on Ru, Rh, Ir and NiAl, derived from measurements (three are those of functionals that match molecular beams, one of them RPBE), the mean absolute error was 0.41 eV (46% of the mean size) in rev-vdW-DF2, 0.50 (55%) in r²SCAN+rVV10, 0.35 (39%) in optB88-vdW and 0.16 (18%) in RPBE. On average rev-vdW-DF2 put the 7 from the gas 0.56 eV (77%) too low, the 5 splittings on the surface 0.29 eV (31%) too low and the 3 recombinations 0.28 eV (22%) too high. In rev-vdW-DF2, 29 differences between them of over 0.2 eV (0.87 on average) were 58% off, and 86% had the right sign. So rev-vdW-DF2 missed our pass mark (0.2 eV and 25%, with differences under 50% off and 85% right in sign). RPBE met it. Trends between faces are barely tested. No measured case had a halogen, a precursor or a large ligand, or was on Mo or a silicide.", "A random 162 steps were searched again on PET-MAD alone, about three times as hard and from another seed. In rev-vdW-DF2 its top was over 0.1 eV lower (about 14% of a typical barrier) in 24, and that much higher in 11. Only 10 of the lower ones were converged saddles that lead to the products, and those were at most 0.5 eV lower.", "As a test of the program alone, VASP made r²SCAN+rVV10 single points on the same structures for 1099 steps of smaller fragments without spin. Its barriers differed from our DFT code's by a mean 0.004 eV (0.6% of their mean size), and by at most 0.03."], "outcome": "The top is a saddle that was converged on DFT's forces, with a negative curvature along its mode. DFT relaxations from its two sides gave the structures before and after it. Those could stop at 0.05 eV/Å, so either may be a shelf and no true minimum.", "top_above_the_reactants_eV": {"rev-vdW-DF2": 0.66, "r²SCAN+rVV10": 0.7, "optB88-vdW": 0.72, "RPBE": 0.53, "range": "0.19 eV, 29% of their mean size (0.06 eV without RPBE)"}, "reaction_energy_eV": {"rev-vdW-DF2": 0.23, "r²SCAN+rVV10": 0.21, "optB88-vdW": 0.28, "RPBE": 0.08, "range": "0.20 eV, 100% of their mean size (0.07 eV without RPBE)", "signs": "agree"}, "rates": {"about": "By transition-state theory, at kT/h over the highest in free energy of the top and the two sides, with no tunnelling, diffusion or count of equivalent paths. Where two fragments meet, a constant is per site, and is to be multiplied by both coverages. The adsorbate's atoms vibrate harmonically on a rigid slab, with imaginary modes and those under 50 cm⁻¹ raised to that, which understates the entropy of what is loosely bound.", "°C": [200, 300, 400], "forward": {"rev-vdW-DF2_zero_point_change_to_the_top_eV": -0.09, "rev-vdW-DF2_prefactor_over_the_top_at_300_°C_per_s": "1.4e+13", "log10_rate_constant_per_s": {"rev-vdW-DF2": [6.9, 8.1, 8.9], "r²SCAN+rVV10": [6.5, 7.7, 8.6], "optB88-vdW": [6.3, 7.6, 8.4], "RPBE": [8.3, 9.2, 9.9], "range": [2.0, 1.6, 1.5], "range_without_RPBE": [0.6, 0.5, 0.5]}}, "backward": {"rev-vdW-DF2_zero_point_change_to_the_top_eV": -0.06, "rev-vdW-DF2_prefactor_over_the_top_at_300_°C_per_s": "1.5e+13", "log10_rate_constant_per_s": {"rev-vdW-DF2": [9.1, 9.9, 10.4], "r²SCAN+rVV10": [8.5, 9.4, 10.0], "optB88-vdW": [9.0, 9.8, 10.3], "RPBE": [8.9, 9.7, 10.3], "range": [0.6, 0.5, 0.4], "range_without_RPBE": [0.6, 0.5, 0.4]}}}, "in_rev-vdW-DF2": {"apart": {"SiHOC(CF3)(CHC(CF3)(O))*": "O to 2 Cu; C to 1 Cu (×2); Si to 3 Cu", "H*": "H to 3 Cu", "SiOC(CF3)(CHC(CF3)(O))*": "O to 2 Cu; C to 1 Cu; Si to 4 Cu"}, "along_the_path": {"before": {"eV_against_the_top_on_the_structures_mesh": -0.64, "parting_Si7–H8_Å": 1.5, "bonded": "O to 2 Cu; C to 1 Cu; Si to 3 Cu"}, "top": {"eV_against_the_top_on_the_structures_mesh": 0.0, "parting_Si7–H8_Å": 1.91, "bonded": "O to 2 Cu; C to 1 Cu; Si to 4 Cu; H to 1 Cu"}, "after": {"eV_against_the_top_on_the_structures_mesh": -0.07, "parting_Si7–H8_Å": 2.54, "bonded": "O to 2 Cu; C to 1 Cu; Si to 4 Cu; H to 2 Cu"}}, "at_the_top": {"bonds_to_the_slab_Å": {"O1–Cu(s)": [2.11, 2.14], "C2–Cu(s)": [2.1], "Si7–Cu(s)": [2.22, 2.29, 2.56, 2.68], "H8–Cu(s)": [1.64]}, "own_bonds_Å": {"O1–C2": 1.35, "C2–C3": 1.48, "C3–C5": 1.36, "C5–O6": 1.36, "O6–Si7": 1.7, "C5–C9": 1.52, "C9–F10": 1.35, "C9–F11": 1.36, "C9–F12": 1.35, "C2–C13": 1.54, "C13–F14": 1.36, "C13–F15": 1.36, "C13–F16": 1.36}, "bader_charge_e": -0.7, "bader_charges_e": {"O1": -1.05, "C2": 0.54, "C3": -0.04, "C5": 0.57, "O6": -1.33, "Si7": 1.14, "C9": 1.74, "F10": -0.61, "F11": -0.64, "F12": -0.63, "C13": 1.72, "F14": -0.64, "F15": -0.61, "F16": -0.65}, "work_function_eV": {"clean": 5.04, "with_it": 5.3}, "d_band_centre_of_the_bonded_atoms_when_clean_eV": -2.45, "largest_move_of_a_slab_atom_Å": 0.25, "wavenumbers_cm-1": "423i 33 38 44 49 63 65 96 107 123 130 182 214 242 256 264 289 299 322 355 394 423 459 472 496 538 547 591 627 633 675 707 771 847 865 976 1029 1048 1059 1084 1110 1146 1210 1219 1312 1380 1548 3095", "structure_Å": "O1 0.00 0.00 1.68; C2 -1.20 -0.46 2.06; C3 -2.22 0.48 2.57; H4 -3.18 0.03 2.81; C5 -2.06 1.77 2.98; O6 -0.92 2.51 2.94; Si7 -0.42 3.48 1.63; H8 1.06 2.35 1.21; C9 -3.19 2.51 3.67; F10 -2.90 2.72 4.98; F11 -3.40 3.73 3.11; F12 -4.36 1.83 3.61; C13 -1.13 -1.69 2.99; F14 -2.33 -2.31 3.12; F15 -0.73 -1.31 4.23; F16 -0.23 -2.62 2.57; Cu(s) 1.00 -0.96 0.09; Cu(s) -0.26 1.34 0.03; Cu(s) -1.66 -1.01 0.08; Cu(s) -1.75 3.45 -0.15; Cu(s) -0.29 5.56 0.16; Cu(s) 1.20 3.47 0.02"}}, "notes": ["Whatever has over nine atoms other than H is in a wider cell than the rest. Each energy is taken against its own cell's clean slab."], "run_times": ["a search for a fragment's poses with the learned potential PET-MAD (116 atoms): 882 s on 16 vCPUs (AMD EPYC).", "a search for a step's saddles with the learned potential PET-MAD (116 atoms): 2,098 s on 16 vCPUs (Intel Xeon).", "rev-vdW-DF2 search for a saddle and its ends in our DFT code, with the learned potential PET-MAD choosing the steps, 2 runs (116 atoms): 2,762 to 3,658 s each on 16 vCPUs (AMD EPYC, Intel Xeon).", "rev-vdW-DF2 relaxation of a slab in our DFT code (100 atoms): 52 s on 16 vCPUs (AMD EPYC).", "rev-vdW-DF2 single point on a slab in our DFT code, with a search for lower electronic states, 3 runs (100 to 116 atoms): 39 to 1,192 s each on 16 vCPUs (AMD EPYC, Intel Xeon).", "r²SCAN+rVV10 single point on a slab in our DFT code, with a search for lower electronic states, 2 runs (100 to 116 atoms): 264 to 1,812 s each on 16 vCPUs (AMD EPYC, Intel Xeon).", "optB88-vdW single point on a slab in our DFT code, with a search for lower electronic states, 2 runs (100 to 116 atoms): 194 to 436 s each on 16 vCPUs (Intel Xeon).", "RPBE single point on a slab in our DFT code, with a search for lower electronic states, 2 runs (100 to 116 atoms): 117 to 118 s each on 16 vCPUs (AMD EPYC, Intel Xeon).", "searches for saddles and their ends with a learned potential, and not DFT (116 atoms): 37 s on one shared H100.", "rev-vdW-DF2 force constants of an adsorbate by finite differences in our DFT code, 3 runs (116 atoms): 3,010 to 3,870 s each on 16 vCPUs (Intel Xeon)."]}